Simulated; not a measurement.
{"formula": "K3LiNp2S6", "space_group": "C2/m", "property": "orbital make-up of the electronic states", "method": {"name": "r²SCAN+rVV10, with Löwdin's projections of the states", "program": "our DFT code", "known_error": "In our tests on 61 crystals, our DFT code and VASP agreed within 0.05 eV on a centre and 1 point on a share nine times in ten, but another choice of orbitals often changes a share by 10 to 60% of itself, and typically moves a centre by 0.1 eV, or by 0.3 for an early metal's d and 0.7 for a metal's p."}, "notes": ["Our DFT code projects the states on free atoms' orbitals, made orthogonal by Löwdin's method, and our own script averages over energy, so counts and shares are approximate.", "A shell's centre is the mean energy of the middle 80% of its filled states, over all its element's atoms, and its marks are the means around their 10% and 90% points. Its count includes its share of the bonds, so a formally empty shell has one too.", "Energies are from the valence-band top, and states are counted down to −12 eV, or −17 for K 3p, Np 6d and S 3p. A shell may have gaps between its marks, so its centre is a mean and needn't be a level. Weight in a distant band can pull a mark far out, and the centre too.", "In reality the 5f states of Np are much changed by spin–orbit coupling and by correlation, which are left out, so their figures are only a rough guide.", "The shares of the highest filled and the lowest empty state are means over any states that are degenerate with them. Those within 0.3 eV can differ, since a flatter band nearby can outweigh that state.", "The rest of the states lies in shells that aren't named, such as most elements' outer s, or in no orbital, as between the atoms. Most metals' empty p shells aren't projected on, so their neighbours' counts and shares take in part of that weight.", "The d shell of Np is wide enough to take in part of the neighbours' states, so its weight in the filled states can be too high.", "The remaining notes are on the crystal's structure and ground state.", "A partly filled 5f shell has several states in r²SCAN, and a calculation can end in one that is up to 0.1 eV per atom above the lowest, with another gap and another ranking of the magnetic orders.", "The ground state's moments on neptunium are the spins alone, without the orbital moments that spin–orbit coupling brings. The real moments on neptunium, and their order, may be quite different, or they may vanish.", "r²SCAN puts the filled 5f levels of neptunium too high and the empty ones too low, so the real gap may be much wider than r²SCAN's.", "With spin–orbit coupling a gap in r²SCAN+rVV10 is usually too narrow, so it needn't be nearer the real one than the gap without.", "r²SCAN+rVV10 can choose the wrong magnetic order, or give one to a crystal that really has none."], "structure": {"cell": {"a": 6.981, "b": 12.101, "c": 7.578, "beta": 107.7}, "sites": [["K", "2a", 0, 0, 0], ["K", "4g", 0, 0.341, 0], ["Li", "2d", 0, 0.5, 0.5], ["Np", "4h", 0, 0.1672, 0.5], ["S", "4i", 0.2211, 0, 0.6996], ["S", "8j", 0.2418, 0.3259, 0.704]], "relaxed_in": "r²SCAN+rVV10", "starting_structure": "a calculated one from the Alexandria database"}, "values": {"filled_shells": {"K 3p": {"electrons_per_atom": 6.0, "centre_eV": -13.21, "lower_mark_eV": -13.4, "upper_mark_eV": -12.9}, "Np 6d": {"electrons_per_atom": 2.3, "centre_eV": null, "lower_mark_eV": null, "upper_mark_eV": -1.6}, "Np 5f": {"electrons_per_atom": 3.9, "centre_eV": -0.69, "lower_mark_eV": -1.8, "upper_mark_eV": -0.1}, "S 3p": {"electrons_per_atom": 4.8, "centre_eV": -1.86, "lower_mark_eV": -3.0, "upper_mark_eV": -0.9}}, "shares_within_0.3_eV_of_the_valence_band_top_percent": {"Np 5f": 71, "S 3p": 26, "Np 6d": 1, "the rest": 2}, "shares_within_0.3_eV_of_the_conduction_band_bottom_percent": {"Np 5f": 87, "S 3p": 6, "Np 6d": 4, "the rest": 3}, "shares_of_the_highest_filled_state_percent": {"Np 5f": 66, "S 3p": 32, "Np 6d": 1, "the rest": 2}, "shares_of_the_lowest_empty_state_percent": {"Np 5f": 91, "S 3p": 4, "Np 6d": 3, "the rest": 3}}, "ground_state": {"method": "r²SCAN+rVV10", "program": "our DFT code", "energy_above_hull_meV_per_atom": 1, "magnetic_order": "antiferromagnetic"}, "notes_on_the_results": {"notes": ["Part of Np 6d lies far down, among the s bands, which pull its lower mark down to −11.6 eV, and can pull its centre too, which comes out at −3.93 eV, so neither is given as a value.", "The highest energy at which K 3p holds most of the states is −13.06 eV, and the next band begins 0.75 eV above that."]}, "run_times": {"this_property": ["Our DFT code, r²SCAN+rVV10 single point with density of states (24 atoms, 48 k-points, 320-point k-mesh for the density of states, spin-polarised): 4.5 min on 16 vCPUs (AMD EPYC)."]}}